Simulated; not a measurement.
{"property": "binding of a point defect to a dislocation", "host": "Si", "host_structure": "diamond-cubic", "dislocation": "Frank partial of interstitial type", "burgers_vector": "1/3⟨111⟩, 3.14 Å long", "line": "⟨110⟩", "fault_plane": "{111}", "form": "5/7 ring, with every atom fourfold (rings as seen along the line)", "defect": "Cd in place of Si", "series": ["Substitutes for Si, and its vacancy, at the Frank partial of interstitial type in Si, by defect", "Cd in place of Si at the dislocations of Si, by dislocation", "Substitutional Cd at the Frank partial of interstitial type in diamond-cubic elements, by host"], "definition": "The defect's energy in the perfect crystal less that at its best place found at the core, each over the same cell without it, so that a positive value means attraction. The defect is defined by the atoms added and removed, and may take any shape. The main value has the Fermi level at the middle of each method's own gap, and on each side the charge that HSE06 makes stable there, among those found. The cores' own bands keep their filling.", "cell": "A periodic cell of 624 atoms, 15.4 Å long along the line, has two straight dislocations of opposite sign, joined by a ribbon of extrinsic stacking fault. Each lies 19 Å from the nearest other, and the cell was strained to cancel its mean stress, except along the line. One dislocation takes the defect.", "method": "Plane-wave PAW DFT in our DFT code, at 0 K, with no vibrations or spin–orbit coupling. Every run has a cutoff of 330 eV (the middle of its fade, and below the program's default for many elements) and Gaussian smearing of 0.01 eV. r²SCAN relaxed the structures, at its own lattice. The values in HSE06 and a dielectric-dependent r²SCAN hybrid (8.5% exact exchange, which is 1/ε∞ in r²SCAN) are single points on those. Each supercell's energy follows our DFT code's search for lower electronic states, magnetic ones included. The reference is a perfect supercell of 576 atoms with the same length along the line. Forces are under 0.02 eV/Å, at the k-point (¼, ¼, ¼). Charged cells have Kumagai and Oba's correction, with r²SCAN's static permittivity (a mean of 11.7), and the two cells are aligned by the potential at the atoms farthest from the cores. A charge counts only where our own test finds its carriers bound to the defect, and not spread through the cell or along a core. A carrier that only a hybrid's own relaxation would trap is missed.", "search": "At the core the learned potential PET-MAD made 66 relaxations, from unlike sites and from random leaps. At each charge of the main search another learned potential relaxed 46 starts. DFT relaxed 15 structures: the lowest of those and some sites picked for their strain or bonding, and at other charges its own lowest and some with a bond opened. The perfect crystal was searched likewise, with 8 in DFT.", "known_errors": "This kind of calculation missed its small check against measurements. In Si, r²SCAN binds neutral O 44% and neutral B 90% more strongly than measured, and neutral Au 53% more weakly, though measurements average over sites. A weaker check of sites, mostly against images of nitride alloys, passed with 9 of 10: in eight cases in GaN, AlN and diamond (four from one experiment) r²SCAN puts the solute on the observed side of the core, as its size alone would, and in GaN it picks the dislocation that gathers more Al, but not the one that gathers more Mg. Binding energies in other hosts, and the charge levels, are unchecked. In 15 repeats, a cell with 1.8 times the atoms changed r²SCAN's binding by 0.025 eV (3%) on average, and by up to 0.08 eV (20%) for a charged dopant in GaAs. In 5, a longer line changed it by 0.016 eV (1%) on average. In 29 random cases, two searches from different seeds, one twice as wide and neither with exchanges of atoms, gave main values within 0.05 eV in 25. For a vacancy and an interstitial in SiC they differed by 0.6 and 0.7 eV (19 and 66%). In 6 cases the energy at some charge differed by over 0.1 eV, so the other charges and the levels are less sure. On 67 bindings in 14 semiconductors, r²SCAN in VASP differed by 0.024 eV (2%) on average, and at most by 0.18 eV (43%), for Cu in InP. That leaves out five in which VASP ended in another spin state, and those in which it gave no value. In 58 tests of r²SCAN, PBEsol and RPBE on small cells, these settings gave forces within 0.5% of those at 600 eV with the default cores.", "charge": {"at_the_core": 0, "in_the_perfect_crystal": -1}, "binding_energy_eV": {"r²SCAN": 2.32, "HSE06": 2.51, "dielectric-dependent r²SCAN hybrid": 2.4}, "agreement": "All find attraction. They span 0.19 eV, or 8% of their mean size.", "by_charge": {"+2": {"r²SCAN at the core": "leaves holes in a band", "r²SCAN in the perfect crystal": "4 Si at 2.52–2.56 Å, 0.0 μB, and metastable, as freeing carriers to a band gains 0.17 eV"}, "+1": {"r²SCAN at the core": "not calculated", "r²SCAN in the perfect crystal": "4 Si at 2.55–2.56 Å, 3.0 μB"}, "0": {"r²SCAN at the core": "4 Si at 2.51–2.77 Å, 0.0 μB", "r²SCAN in the perfect crystal": "4 Si at 2.49–2.58 Å, 2.0 μB", "binding_eV": {"r²SCAN": 2.41, "HSE06": 2.61}}, "−1": {"r²SCAN at the core": "5 Si at 2.59–2.96 Å, 1.0 μB, and metastable, as freeing carriers to a band gains 0.26 eV", "r²SCAN in the perfect crystal": "4 Si at 2.48–2.59 Å, 1.0 μB"}, "−2": {"r²SCAN at the core": "5 Si at 2.59–2.99 Å, 0.0 μB, but not stable while the clean core is neutral, so the core itself may hold these carriers", "r²SCAN in the perfect crystal": "4 Si at 2.47–2.48 Å, 0.0 μB"}}, "charge_levels": {"about": "Transitions between the charges that count, in eV above the perfect crystal's valence edge, so with no shallow, hydrogen-like ones. HSE06 has only the charges that r²SCAN makes stable, or nearly so, in or near its gap, at the core or in the crystal. The core's are given only within the window in which the clean core stays neutral, as judged by the clean array's bands and by opening a bond to trap two carriers.", "r²SCAN": {"crystal's_gap": 0.77, "in_the_perfect_crystal": {"+1/0": 0.07, "0/−1": 0.3, "−1/−2": 0.63}, "window": [0.16, 0.42], "at_the_core": "none found", "binding_eV_with_the_Fermi_level_at_the_window's_ends": [2.41, 2.29]}, "HSE06": {"crystal's_gap": 1.15, "in_the_perfect_crystal": {"+1/0": 0.2, "0/−1": 0.47, "−1/−2": 0.83}, "window": [0.19, 0.8], "at_the_core": "none found", "binding_eV_with_the_Fermi_level_at_the_window's_ends": [2.6, 2.28]}}, "by_place": {"about": "r²SCAN's binding at each unlike place that it relaxed, with the charge 0 there and in the perfect crystal.", "columns": ["x from the core's middle (Å)", "y", "the clean site's volume (% over the crystal's)", "nearest atoms", "binding (eV)"], "rows": [[-2.0, -1.4, 5.0, "4 Si at 2.51–2.77 Å, with 0 μB, for 2 in the crystal", 2.41], [-2.7, 0.1, 4.7, "5 Si at 2.57–2.92 Å, with 0 μB, for 2 in the crystal", 1.8], [-2.7, 0.0, 4.7, "5 Si at 2.59–3.03 Å, with 0 μB, for 2 in the crystal", 1.64], [0.0, -0.4, -2.9, "5 Si at 2.50–2.92 Å, with 0 μB, for 2 in the crystal", 1.63], [-2.7, 2.2, 10.2, "4 Si at 2.59–2.68 Å, with 0 μB, for 2 in the crystal", 1.14], [2.3, 1.0, -11.9, "6 Si at 2.50–2.80 Å, with 0 μB, for 2 in the crystal", 0.36], [8.2, 10.2, 0.0, "4 Si at 2.48–2.57 Å, with 0 μB, for 2 in the crystal", 0.14, "between the dislocations"]]}, "structures_in_r²SCAN": {"about": "Of the main states. Atoms are given in Å from the guest, with z along the line, and at the core y normal to {111}. The crystal's nearest neighbours are 2.36 Å apart. A Löwdin charge depends on its basis, and suits only a comparison of the two places.", "clean_core": {"period_ang": 3.85, "in_7.70_ang_of_line": {"rings_of_3_4_5_or_7_atoms": {"5": 4, "7": 6}, "atoms_without_their_four_usual_neighbours": {}}, "shortest_and_longest_bonds_ang": {"Si–Si": [2.26, 2.54]}, "least_and_greatest_bond_angle_deg": [86, 133]}, "at_the_core": {"ang_from_the_core's_middle": 2.4, "side": "away from the extra half-plane (stretched)", "clean_site's_Voronoi_volume_percent_over_the_crystal's": 5.0, "clean_site's_neighbours": {"Si": 4}, "electron's_potential_energy_at_the_clean_site_over_the_far_atoms'_eV": -0.25, "nearest_atoms": "4 Si at 2.51–2.77 Å", "ang_off_its_site": 0.48, "host_atoms_that_moved_over_0.3_bonds": 0, "Lowdin_charge_e": 1.18, "moment_added_to_the_cell_muB": 0.0, "atoms": ["Cd 0.00 0.00 0.00", "Si -1.11 1.38 -1.79", "Si 0.29 -2.50 0.05", "Si -0.49 1.37 2.34", "Si 1.96 1.11 1.61", "Si 2.49 2.21 -0.41", "Si 2.09 0.97 -2.47", "Si 0.06 0.22 -3.47", "Si -2.90 0.43 2.01", "Si -2.03 -2.95 0.03", "Si -3.26 0.46 -1.86", "Si 3.64 -0.66 1.69", "Si 1.25 -3.39 -1.91", "Si 1.25 -3.35 2.02", "Si -3.08 -2.00 1.96", "Si -3.15 -1.98 -1.87"]}, "in_the_perfect_crystal": {"nearest_atoms": "4 Si at 2.48–2.59 Å", "ang_off_its_site": 0.07, "host_atoms_that_moved_over_0.3_bonds": 0, "Lowdin_charge_e": 1.28, "moment_added_to_the_cell_muB": 1.0, "guest's_Hirshfeld_moment_muB": 0.14, "charge_correction_eV": 0.06, "atoms": ["Cd 0.00 0.00 0.00", "Si -2.32 -0.88 -0.10", "Si 0.07 2.48 -0.10", "Si 1.26 -0.88 1.95", "Si 1.24 -0.86 -2.11", "Si 0.07 -0.04 3.79", "Si -1.06 3.14 1.84", "Si -3.32 -0.05 1.85", "Si -3.35 -0.04 -1.99", "Si -2.24 -3.20 -0.05", "Si 0.03 -0.01 -3.91", "Si -1.08 3.18 -2.00", "Si 2.28 3.18 -0.06", "Si 1.18 -3.20 1.92", "Si 3.41 -0.04 1.91", "Si 1.15 -3.19 -1.97", "Si 3.40 -0.02 -1.98"]}}, "run_times": ["r²SCAN relaxation of the host alone in the dipole's cell, with a search for lower electronic states, in our DFT code (624 atoms): 403 s on 32 vCPUs (AMD EPYC).", "a search of a defect's sites and shapes, with the learned potential PET-MAD, 2 runs (576 to 624 atoms): 211 to 244 s each on 16 vCPUs (AMD EPYC).", "r²SCAN relaxation of the defect in the dipole's cell, with a search for lower electronic states, in our DFT code, 15 runs (624 atoms): 31 to 162 s each on one H100.", "relaxations with a learned potential, and not DFT, 9 runs (576 to 624 atoms): 3 to 14 s each on one shared H100.", "r²SCAN relaxation of the host after the guest has left, in the dipole's cell, with a search for lower electronic states, in our DFT code, 2 runs (624 atoms): 30 to 31 s each on one H100.", "HSE06 single point of the defect in the dipole's cell, with a search for lower electronic states, in our DFT code, 2 runs (624 atoms): 52 to 56 s each on one H100.", "HSE06 single point of the host alone in the dipole's cell, with a search for lower electronic states, in our DFT code (624 atoms): 51 s on one H200.", "r²SCAN relaxation of carriers that the clean core traps, in the dipole's cell, with a search for lower electronic states, in our DFT code, 2 runs (624 atoms): 420 to 443 s each on 32 vCPUs (AMD EPYC).", "dielectric-dependent r²SCAN hybrid single point of the defect in the dipole's cell, with a search for lower electronic states, in our DFT code (624 atoms): 70 s on one H100.", "dielectric-dependent r²SCAN hybrid single point of the host alone in the dipole's cell, with a search for lower electronic states, in our DFT code (624 atoms): 70 s on one H100.", "r²SCAN relaxation of the host alone in the perfect supercell, with a search for lower electronic states, in our DFT code (576 atoms): 321 s on 32 vCPUs (AMD EPYC).", "r²SCAN relaxation of the defect in the perfect supercell, with a search for lower electronic states, in our DFT code, 8 runs (576 atoms): 26 to 270 s each on one H100.", "HSE06 single point of the defect in the perfect supercell, with a search for lower electronic states, in our DFT code, 5 runs (576 atoms): 49 to 373 s each on one H100.", "HSE06 single point of the host alone in the perfect supercell, with a search for lower electronic states, in our DFT code (576 atoms): 47 s on one H100.", "dielectric-dependent r²SCAN hybrid single point of the defect in the perfect supercell, with a search for lower electronic states, in our DFT code (576 atoms): 69 s on one H100.", "dielectric-dependent r²SCAN hybrid single point of the host alone in the perfect supercell, with a search for lower electronic states, in our DFT code (576 atoms): 56 s on one H200."]}